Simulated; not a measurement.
{"formula": "GaPSe2S2", "space_group": "P222", "property": "effective masses", "method": {"name": "r²SCAN+rVV10 without spin–orbit coupling or phonons, as the bare bands' conductivity masses, averaged over each edge's carriers at 300 K", "program": "The DFT code and BoltzTraP2 26.3.1", "known_error": "In our tests against HSE06 with spin–orbit coupling, r²SCAN's mean masses were 8% off for the electrons of 12 semiconductors and 13% off for the holes of nine, which were mostly too light."}, "notes": ["A carrier's mass is the harmonic mean over directions.", "The distance to the next band is the least at one k-point, among the states within 0.1 eV of the edge.", "Coordinates of k are in the reciprocal axes of the conventional cell.", "The remaining notes are on the crystal's structure and ground state.", "The gap in r²SCAN+rVV10 is typically 20 to 30% too narrow, by our tests."], "caution": "Some of these results are doubtful; see the notes after them.", "structure": {"cell": {"a": 5.777, "b": 6.03, "c": 9.221}, "sites": [["Ga", "1a", 0, 0, 0], ["Ga", "1f", 0.5, 0, 0.5], ["P", "1b", 0.5, 0, 0], ["P", "1h", 0.5, 0.5, 0.5], ["Se", "4u", 0.2748, 0.2729, 0.3729], ["S", "4u", 0.2764, 0.1969, 0.8806]], "relaxed_in": "r²SCAN+rVV10", "starting_structure": "a calculated one, made by putting other elements into a structure from the Materials Project or the Crystallography Open Database and relaxing it with the learned potential PET-OMat"}, "values": {"electron_mass_mₑ": 1.5, "electron_masses_by_direction_mₑ": {"along a": 0.98, "along b": 1.5, "along c": 3.6}, "electron_density_of_states_mass_mₑ": 2.1, "effective_density_of_conduction_states_at_300_K_per_cm3": 7.5e+19, "conduction_bottom_at": "Γ", "distance_to_the_next_conduction_band_eV": 0.37, "hole_mass_mₑ": 1.4, "hole_masses_by_direction_mₑ": {"along a": 0.83, "along c": 1.8, "along b": 2.4}, "hole_density_of_states_mass_mₑ": 1.4, "effective_density_of_valence_states_at_300_K_per_cm3": 3.9e+19, "valence_top_at": "zone-boundary point k = (0.5, 0, 0)", "distance_to_the_next_valence_band_eV": 0.72}, "ground_state": {"method": "r²SCAN+rVV10", "program": "dft", "energy_above_hull_meV_per_atom": 54, "magnetic_order": "none"}, "notes_on_the_results": {"notes": ["HSE06 puts the conduction bottom at zone-boundary point k = (0.5, 0.5, 0), so the electrons' masses may differ from these."]}, "run_times": {"this_property": ["r²SCAN+rVV10 single point with band energies, 5 runs (12 atoms, 36 k-points): from 9 s (bands at 42 k-points) to 28 s (bands at 320 k-points) on 16 vCPUs (AMD EPYC), summing to 98 s.", "BoltzTraP2, band interpolation and Boltzmann transport (12 atoms, 3 bands, 510 irreducible k-points): 4 s on 4 vCPUs (Intel Xeon).", "Together these used 26 vCPU-minutes."]}}